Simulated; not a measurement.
{"formula": "HoSbO4", "space_group": "P2_1/c", "property": "effective masses", "method": {"name": "r²SCAN without spin–orbit coupling or phonons, as the bare bands' conductivity masses, averaged over each edge's carriers at 300 K", "program": "Our DFT code and BoltzTraP2 26.3.1"}, "notes": ["A carrier's mass is the harmonic mean over directions.", "The distance to the next band is the least at one k-point, among the states within 0.1 eV of the edge.", "Real 4f levels, which are left out, can lie within the gap, and then take the place of a band edge.", "Coordinates of k are in the reciprocal axes of the conventional cell.", "The remaining notes are on the crystal's structure and ground state.", "Ho is calculated as trivalent, with its 4f electrons held in the core, so their moment and levels are left out. Its PAW file is pslibrary's, regenerated with an added f projector that was set by agreement with VASP.", "The gap in r²SCAN is usually too narrow, but the 4f levels that are left out, above all Pr's and Tb's, can really lie inside a wide gap, and make the real one narrower still.", "The ground state's values with spin–orbit coupling are our DFT code's without it, plus the changes that VASP finds in r²SCAN, since our DFT code can't add it with our PAW files that hold 4f electrons in the core."], "caution": "Some of these results are doubtful; see the notes after them.", "structure": {"cell": {"a": 7.554, "b": 5.314, "c": 7.456, "beta": 98.61}, "sites": [["Ho", "4e", 0.1448, 0.2249, 0.3893], ["Sb", "4e", 0.3366, 0.7307, 0.1926], ["O", "4e", 0.1131, 0.5223, 0.1742], ["O", "4e", 0.1771, 0.0101, 0.119], ["O", "4e", 0.3299, 0.6181, 0.9384], ["O", "4e", 0.4323, 0.0948, 0.808]], "relaxed_in": "r²SCAN", "starting_structure": "a calculated one from the Materials Project"}, "values": {"electron_mass_mₑ": 0.51, "electron_masses_by_direction_mₑ": {"along b": 0.45, "at 5° from the normal to the ab plane": 0.52, "at 5° from a": 0.59}, "electron_density_of_states_mass_mₑ": 0.5, "effective_density_of_conduction_states_at_300_K_per_cm3": 8.8e+18, "conduction_bottom_at": "Γ", "distance_to_the_next_conduction_band_eV": 1.62, "hole_mass_mₑ": 5.5, "hole_masses_by_direction_mₑ": {"along b": 4.3, "at 10° from [101]": 5.2, "at 11° from [10−1]": 8.5}, "hole_density_of_states_mass_mₑ": 7.1, "effective_density_of_valence_states_at_300_K_per_cm3": 4.7e+20, "valence_top_at": "near k = (0.27, 0, −0.52)", "distance_to_the_next_valence_band_eV": 0.0}, "ground_state": {"method": "r²SCAN", "program": "our DFT code", "energy_above_hull_meV_per_atom": 0, "magnetic_order_without_4f_moments": "none"}, "notes_on_the_results": {"on_the_method": {"known_error": "We have no test on bands as narrow as its holes', whose masses depend strongly on the functional, and whose real carriers often hop as small polarons."}}, "run_times": {"this_property": ["Our DFT code, r²SCAN single point with band energies, 5 runs (24 atoms, 32 k-points): from 11 s (bands at 55 k-points) to 45 s (bands at 320 k-points) on 16 vCPUs (Intel Xeon), summing to 2.3 min.", "Our DFT code, r²SCAN single point with band energies, 2 runs (24 atoms, 32 k-points): 15 s (bands at 1 k-point) and 20 s (bands at 5 k-points) on 4 vCPUs (Intel Xeon).", "BoltzTraP2, band interpolation and Boltzmann transport (24 atoms, 9 bands, 526 irreducible k-points): 24 s on 4 vCPUs (AMD EPYC).", "Together these used 41 vCPU-minutes."]}}